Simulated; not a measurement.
{"title": "A matched pair for the selective deposition of HfO₂: Hf(NMe₂)₄, with Hacac as the inhibitor, on W(110) and on SiOCH", "precursor": "Hf(NMe₂)₄ [tetrakis(dimethylamido)hafnium]", "inhibitor": "Hacac [acetylacetone (enol)]", "co-reactant": "H₂O [water]", "series": ["Selective deposition: Hf(NMe₂)₄ [tetrakis(dimethylamido)hafnium], after each inhibitor, on two surfaces. The first is bare W(110), and the second is methylated amorphous SiO₂ (a model of SiOCH), with 2.8 Si–CH₃ and 1.4 OH per nm²", "Selective deposition: Hf(NMe₂)₄ [tetrakis(dimethylamido)hafnium], after Hacac [acetylacetone (enol)], on two surfaces. The first is bare W(110), and the second is each member in turn"], "method": "Plane-wave PAW DFT, on periodic slabs. Learned potentials quenched any glass and proposed the poses and paths, and r²SCAN+rVV10 refined the lowest, so it gives the structures, bond lengths and charges. The other functionals' energies are single points on those structures, with hybrids only where the slab has a gap. A lower pose or path may exist, and only a few sorts of first reaction were searched. On a layer those were up to three sorts at what is left of the surface, and one attack on the inhibitor.", "known_errors": "Such calculations failed our test of whether they predict a measured selectivity. A kinetic rule, which we fixed beforehand, turned their energies into a call of growth on one surface, on the other, or with no selectivity. It was right for 22 of 50 published cases (44%), where always saying “no selectivity” is right for 25. Of the 25 selective cases it got 6 and had 3 backwards, and it called 9 of the other 25 selective. Where all the functionals agreed it was right for 19 of 38. On 24 further cases it got 11, as does that same guess. This tests the slabs, the energies and that rule together, and says nothing of any one energy's accuracy. The simpler comparisons of rates that are given here weren't tested themselves, and neither they nor the methods' agreement should be read as a forecast of whether or where a film grows. Each surface is one small, ideal patch, which is taken to stay as it is. A rate is that of the most reactive site that was found, however scarce, so a face with few such sites can seem as reactive as one with many. Steps, grain boundaries, dirt, later reactions, the precursor's decomposition in the gas and the growth of nuclei are left out, so a ratio of first steps' rates isn't a film's selectivity. This method's transition states missed our check against measurements: r²SCAN+rVV10 put 18 of 19, mostly of small molecules on silicon and metals, lower against the gas than experiments do, and was off by 0.38 eV on average (76% of their mean size, or 3.7 decades in a rate at 250 °C), and rev-vdW-DF2 by 0.30 eV (59%). A second check judged r²SCAN+rVV10's mean errors by pass marks that we fixed beforehand. Its measurements are mostly of small molecules, and its desorptions mostly of weakly bound ones, near 200 K. The 55 free-energy barriers to desorption from metals were 22% off, mostly too high, which passes, but is no better than guessing one value for all (rev-vdW-DF2 was 30% off, mostly too low, and misses). Without Au and Ag r²SCAN+rVV10's error is 32%, which would miss. The 31 on bare oxides and graphite were 18% off, which passes (rev-vdW-DF2 was 29% off, and misses). The 20 prefactors of desorption were 1.5 decades off, mostly too high, which only just passes, but is no better than guessing one value for all. The 16 free-energy barriers to a first reaction on metals were 26% off, mostly too low, which misses (rev-vdW-DF2 was 26% off, mostly too low, and misses). The 14 free-energy barriers to a layer's decomposition on metals were 51% off, mostly too high, which misses, and is no better than guessing one value for all (rev-vdW-DF2 was 50% off, and misses). The worst was four times too high, in a perfect layer that left its fragments no free site, and 3 more layers gave no value. The 10 chances that a precursor reacts at a collision were 4.2 decades off, too high in 8, which misses, and is no better than guessing one value for all (rev-vdW-DF2 was 4.0 decades off, too high in 8, and misses). About half of those references are our estimates from the dose that saturates a face, whereas the calculation is for its best site. The 12 chances that H₂ or CH₄ reacts at a collision with a metal were 1.6 decades off, too high in 12, which passes (rev-vdW-DF2 was 1.0 decades off, too high in 10, and passes). The 43 full layers' densities were 27% off, which misses. On metals the outcome was right for 42 of 43 molecules that react on heating, and 18 of 27 that leave whole, which misses. Another 5 of its slowest cases hadn't ended. No rate was checked for a precursor of Mo, Ru or Hf, on a native oxide, or for any precursor on a layer. The SiOCH slab may not be in its lowest form. ", "definitions": "Energies are electronic ones, in eV, with no zero-point term. A binding energy, a top and a reaction energy count from the surface and the molecule apart, and are negative where they lie lower. A reaction's top is its highest saddle, or what stands in for one, and its products may lie higher still. Its barrier is that top above the whole molecule's bound state, as it's given. No barrier was searched between that state and the gas or a path's start, so the desorption barrier is taken as the binding's size. A reaction's values are those of the site where its path was followed, and its product may lie lower at another. A table of the fastest reaction's rates takes each method's own fastest at each temperature. But on a layer each reaction's way in from the gas was followed too, and gives the top where it's the harder step. A layer's loss counts from the intact layer, with any co-reactant apart. It's that of one of the better-held molecules, so a weaker one may go sooner, and the last ones later. A method that has no value for it is given r²SCAN+rVV10's in the fates. Those and the uptakes are a freshly dosed layer's, before any co-reactant. A star marks what is bound to the surface, and ·H a molecule or ligand that has taken up a hydrogen.", "rates": {"about": "Rates are by transition-state theory, from each named method's energies on r²SCAN+rVV10's structures, with a value for each temperature. The spread is the range of the methods' logarithms. rev-vdW-DF2 and optB88-vdW are close kin, so their agreement shows little. Gases are ideal, with their translation, rigid rotation, symmetry number and spin. Calculated vibrations are r²SCAN+rVV10's harmonic ones, of the whole molecule and of the surface's light atoms that it engages. A small imaginary one counts as real, and any under 50 cm⁻¹ is raised to that. Estimated vibrations come from a rule of ours, which turns a gas's rigid motions into soft vibrations and is fitted to calculated ones, so their prefactors are only typical ones. On 919 calculated states, most of them outside that fit, it misses the free energy's thermal part by 12% on average (about 13-fold in a rate at 280 °C), and by far more with bulky ligands, so it's shifted to match a like calculated state where there is one. For a bulky precursor that is bonded or reacting on an insulator's layer, that shift instead comes from fits of ours to how tightly its structure is held, made on about 4,000 calculated states. With each face left out in turn, they miss those states' thermal part by 5% on average (about threefold in a rate at 250 °C). They're less sure in the most crowded states, and at a top that is no saddle. On a conductor's layer the same fits are used, and are less sure, since they were made on insulators. They're corrected there by half of their mean miss on the clean face, for that precursor or else for others. Every site is taken to cover 0.2 nm², to match the calculated one, to ignore its neighbours and to trap each molecule that strikes it while it's empty. Desorption follows from that by detailed balance. “At once” marks a constant over kT/h, about 10¹³ s⁻¹, where this theory fails and no spread is given. A reaction's rate is how fast an unreacted site is converted for good, if that were its only reaction. A product can fall back until its by-product leaves, or until a further step uses it up, which is assumed to take a second. Only the time that a site spends unreacted is counted, so a rate can exceed that step's. A reaction with no barrier, whose product lies below the bound molecule, is taken straight from the gas, with no wait as that molecule, so its rate is an upper limit. A layer's group that leaves as a molecule counts as lost only once it's in the gas. An H atom that splits off an arriving molecule on a metal is assumed not to return. The rate includes the wait for a molecule, so it can't exceed the collisions, and methods that all reach that limit may still differ on the barrier. Tunnelling, other conformers and a weakly bound molecule's free gliding are left out, so the spread isn't the whole error. These are single steps on an ideal face, and not rates of growth.", "celsius": [150, 250, 350], "pressures_Pa": {"precursor": 10, "inhibitor": 100, "co-reactant": 100}}, "surfaces": {"W(110)": {"is": "bare W(110)", "work_function_eV": {"r²SCAN+rVV10": 4.99}}, "SiOCH": {"is": "methylated amorphous SiO₂ (a model of SiOCH), with 2.8 Si–CH₃ and 1.4 OH per nm²", "note": "This is one patch of 1.5 nm² of one glass, whose sites differ from each other and from other patches'. It has strained small rings, and hollows about 5 Å deep. Its methyls are all on top, where a real low-k film also has them inside, and often pores.", "slab's_band_edges_from_the_vacuum_eV": {"r²SCAN+rVV10": {"highest_filled": -7.73, "lowest_empty": -1.43}, "HSE06-D3(BJ)": {"highest_filled": -8.57, "lowest_empty": -1.24}}}}, "precursor_on_the_clean_surfaces": {"W(110)": {"cell": "1.13 nm², 64 atoms before the gas, 3×3 k-points and 510 eV", "whole_molecule": {"held_by": "3 bonds between its Hf and the face's W and 3 bonds between its N and the face's W", "shortest_distances_Å": {"its Hf to the face's W": 2.97, "its N to the face's W": 2.3}, "its_most_stretched_bond": "Hf–N, by 7%", "bader_charge_of_the_bound_molecule_e": -0.37, "binding_energy_eV": {"r²SCAN+rVV10": -4.02, "rev-vdW-DF2": -3.41, "optB88-vdW": -3.36, "spread": "0.66 eV (16%)"}, "vibrations": "calculated", "desorption": {"log10_prefactor_per_second_at_250_C": 23.8, "log10_rate_constant_per_second": {"r²SCAN+rVV10": [-23.7, -14.6, -8.5], "rev-vdW-DF2": [-16.6, -8.8, -3.6], "optB88-vdW": [-15.9, -8.3, -3.2], "spread": [7.8, 6.3, 5.3]}}}, "fastest_reaction_by_r²SCAN+rVV10_at_250_C": {"equation": "Hf(NMe₂)₄ → C₈H₂₃HfN₄* + H*, by C–H scission", "sort": "scission of one of its C–H bonds", "lengths_at_its_top_Å": {"C–H, parting": 1.48}, "bader_charge_of_the_gas's_atoms_at_its_end_e": -1.24, "barrier_eV": {"r²SCAN+rVV10": 0.4, "rev-vdW-DF2": 0.37, "optB88-vdW": 0.44, "spread": "0.07 eV (18%)"}, "top_eV": {"r²SCAN+rVV10": -3.62, "rev-vdW-DF2": -3.04, "optB88-vdW": -2.92, "spread": "0.70 eV (19%)"}, "reaction_energy_eV": {"r²SCAN+rVV10": -4.89, "rev-vdW-DF2": -4.13, "optB88-vdW": -3.96, "spread": "0.93 eV (19%)"}, "vibrations": "calculated", "log10_prefactor_per_second_at_250_C": 13.2}, "log10_rate_of_the_fastest_reaction_per_site_per_second": {"r²SCAN+rVV10": [4.1, 4.1, 4.0], "rev-vdW-DF2": [4.1, 4.1, 4.0], "optB88-vdW": [4.1, 4.1, 4.0], "spread": [0.0, 0.0, 0.0]}, "other_reactions": [{"equation": "Hf(NMe₂)₄ → Hf(NMe₂)₃* + NMe₂*", "doubts": ["Some of these results are doubtful; see the notes after them."], "r²SCAN+rVV10": {"top_eV": -3.58, "reaction_energy_eV": -4.24}, "notes_on_the_results": {"doubts": ["At 250 °C its product mostly falls back.", "One of its bonds parts where no saddle was located, so its saddle is that of another stage."]}}]}, "SiOCH": {"cell": "1.45 nm², 109 atoms before the gas, 1×1 k-points and 540 eV", "whole_molecule": {"held_by": "1 bond between its Hf and the face's O and 1 bond between its N and the face's Si", "shortest_distances_Å": {"its Hf to the face's O": 2.18, "its N to the face's Si": 1.95}, "its_most_stretched_bond": "Hf–N, by 14%", "bader_charge_of_the_bound_molecule_e": 0.03, "binding_energy_eV": {"r²SCAN+rVV10": -1.24, "rev-vdW-DF2": -1.01, "optB88-vdW": -1.37, "HSE06-D3(BJ)": -1.23, "ωB97M-V": -1.37, "spread": "0.36 eV (29%)"}, "vibrations": "calculated", "desorption": {"log10_prefactor_per_second_at_250_C": 22.2, "log10_rate_constant_per_second": {"r²SCAN+rVV10": [9.4, 11.9, "at once"], "rev-vdW-DF2": [12.1, "at once", "at once"], "optB88-vdW": [7.8, 10.5, 12.4], "HSE06-D3(BJ)": [9.4, 11.9, "at once"], "ωB97M-V": [7.8, 10.6, 12.5], "spread": [4.3, null, null]}}}, "fastest_reaction_by_r²SCAN+rVV10_at_250_C": {"equation": "O–H* + Hf(NMe₂)₄ → O–Hf(NMe₂)₃* + HNMe₂", "doubts": ["Some of these results are doubtful; see the notes after them."], "sort": "exchange of its NMe₂ with the face's O–H", "reaction_energy_with_the_by_product_in_the_gas_eV": {"r²SCAN+rVV10": -1.59, "rev-vdW-DF2": -1.5, "optB88-vdW": -1.76, "HSE06-D3(BJ)": -1.75, "ωB97M-V": -1.67, "spread": "0.26 eV (16%)"}, "desorption_barrier_of_the_by_product_eV": {"r²SCAN+rVV10": 0.82, "rev-vdW-DF2": 0.71, "optB88-vdW": 0.85, "HSE06-D3(BJ)": 0.75, "ωB97M-V": 0.87, "spread": "0.16 eV (20%)"}, "vibrations": "calculated", "notes_on_the_results": {"doubts": ["No barrier was found on the path to its product, so its rate is an upper limit."]}}, "log10_rate_of_the_fastest_reaction_per_site_per_second": {"r²SCAN+rVV10": [4.1, 4.1, 4.0], "rev-vdW-DF2": [4.1, 4.1, 4.0], "optB88-vdW": [4.1, 4.1, 4.0], "HSE06-D3(BJ)": [4.1, 4.1, 4.0], "ωB97M-V": [4.1, 4.1, 4.0], "spread": [0.0, 0.0, 0.0]}}}, "inhibitor_on_the_clean_surfaces": {"W(110)": {"cell": "1.13 nm², 64 atoms before the gas, 3×3 k-points and 540 eV", "whole_molecule": {"held_by": "2 bonds between its O and the face's W and 6 bonds between its C and the face's W", "shortest_distances_Å": {"its O to the face's W": 2.01, "its C to the face's W": 2.2}, "its_most_stretched_bond": "C–O, by 11%", "bader_charge_of_the_bound_molecule_e": -1.36, "binding_energy_eV": {"r²SCAN+rVV10": -3.12, "rev-vdW-DF2": -2.61, "optB88-vdW": -2.42, "spread": "0.70 eV (22%)"}, "vibrations": "calculated", "desorption": {"log10_prefactor_per_second_at_250_C": 20.7, "log10_rate_constant_per_second": {"r²SCAN+rVV10": [-16.9, -9.7, -4.8], "rev-vdW-DF2": [-10.7, -4.7, -0.6], "optB88-vdW": [-8.5, -2.9, 0.9], "spread": [8.4, 6.8, 5.7]}}}, "fastest_reaction_by_r²SCAN+rVV10_at_250_C": {"equation": "Hacac → C₅H₇O₂* + H*, by C–H scission", "doubts": ["Some of these results are doubtful; see the notes after them."], "sort": "scission of one of its C–H bonds", "lengths_at_its_top_Å": {"C–H, parting": 1.46}, "bader_charge_of_the_gas's_atoms_at_its_end_e": -1.91, "barrier_eV": {"r²SCAN+rVV10": 0.19, "rev-vdW-DF2": 0.18, "optB88-vdW": 0.21, "spread": "0.03 eV (16%)"}, "reaction_energy_eV": {"r²SCAN+rVV10": -3.79, "rev-vdW-DF2": -3.2, "optB88-vdW": -3.02, "spread": "0.77 eV (20%)"}, "vibrations": "calculated", "log10_prefactor_per_second_at_250_C": 13.2, "notes_on_the_results": {"doubts": ["Its reaction energy is that of a lower form of the product, to which no way was calculated."]}}, "log10_rate_of_the_fastest_reaction_per_site_per_second": {"r²SCAN+rVV10": [5.4, 5.4, 5.3], "rev-vdW-DF2": [5.4, 5.4, 5.3], "optB88-vdW": [5.4, 5.4, 5.3], "spread": [0.0, 0.0, 0.0]}, "other_reactions": [{"equation": "Hacac → acac* + H*, by O–H scission", "r²SCAN+rVV10": {"reaction_energy_eV": -4.42}}]}, "SiOCH": {"cell": "1.45 nm², 109 atoms before the gas, 1×1 k-points and 540 eV", "whole_molecule": {"held_by": "1 hydrogen bond between its O and the face's H", "shortest_distances_Å": {"its O to the face's H": 1.67}, "bader_charge_of_the_bound_molecule_e": 0.04, "binding_energy_eV": {"r²SCAN+rVV10": -0.84, "rev-vdW-DF2": -0.79, "optB88-vdW": -1.01, "HSE06-D3(BJ)": -0.89, "ωB97M-V": -0.87, "spread": "0.22 eV (26%)"}, "vibrations": "calculated", "desorption": {"log10_prefactor_per_second_at_250_C": 17.5, "log10_rate_constant_per_second": {"r²SCAN+rVV10": [8.8, 10.5, 11.6], "rev-vdW-DF2": [9.4, 11.0, 12.0], "optB88-vdW": [6.8, 8.9, 10.3], "HSE06-D3(BJ)": [8.2, 10.0, 11.2], "ωB97M-V": [8.5, 10.2, 11.4], "spread": [2.6, 2.1, 1.7]}}}, "fastest_reaction_by_r²SCAN+rVV10_at_250_C": {"equation": "OH* + Hacac → acac* + H₂O", "doubts": ["Its top is the highest structure on the lowest way through all that DFT's search calculated, and may be no true saddle.", "Some of these results are doubtful; see the notes after them."], "sort": "condensation of its O–H with the face's O–H group", "lengths_at_its_top_Å": {"O–H, parting": 2.33, "Si–O, parting": 2.37, "H–O, forming": 0.98, "Si–O, forming": 1.65}, "barrier_eV": {"r²SCAN+rVV10": 1.14, "rev-vdW-DF2": 1.24, "optB88-vdW": 1.19, "HSE06-D3(BJ)": 1.22, "ωB97M-V": 1.07, "spread": "0.17 eV (15%)"}, "reaction_energy_with_the_by_product_in_the_gas_eV": {"r²SCAN+rVV10": 0.31, "rev-vdW-DF2": 0.36, "optB88-vdW": 0.1, "HSE06-D3(BJ)": 0.22, "ωB97M-V": 0.09, "spread": "0.27 eV (87%)"}, "the_same_with_the_product_settled_to_a_lower_form_which_the_rates_do_not_use_eV": {"r²SCAN+rVV10": 0.0, "rev-vdW-DF2": 0.05, "optB88-vdW": -0.13, "HSE06-D3(BJ)": -0.03, "ωB97M-V": -0.12, "spread": "0.18 eV"}, "desorption_barrier_of_the_by_product_eV": {"r²SCAN+rVV10": 0.28, "rev-vdW-DF2": 0.21, "optB88-vdW": 0.26, "HSE06-D3(BJ)": 0.23, "ωB97M-V": 0.26, "spread": "0.07 eV (25%)"}, "vibrations": "calculated", "log10_prefactor_per_second_at_250_C": 11.7, "notes_on_the_results": {"doubts": ["An approximate top stands in for its transition state, so its rate is rough."]}}, "log10_rate_of_the_fastest_reaction_per_site_per_second": {"r²SCAN+rVV10": [-5.6, -4.7, -4.0], "rev-vdW-DF2": [-7.5, -6.2, -5.3], "optB88-vdW": [-4.3, -3.6, -3.1], "HSE06-D3(BJ)": [-6.1, -5.0, -4.3], "ωB97M-V": [-4.4, -3.7, -3.2], "spread": [3.2, 2.6, 2.2]}, "other_reactions": [{"equation": "Hacac → acac* + H*, by O–H scission, opening one of the face's Si–O bonds", "r²SCAN+rVV10": {"reaction_energy_eV": -1.02}, "notes_on_the_results": {"doubts": ["A path with a saddle 0.10 eV lower was passed over, for its poorer product or its other stages."]}}]}}, "inhibitor_layers": {"W(110)": {"form": "a layer of C₅H₇O₂ from Hacac, held by C–W and O–W bonds (Hacac → C₅H₇O₂* + ½ H₂)", "molecules_in_the_cell": 4, "molecules_per_nm2": 2.7, "height_Å": 4.1, "bonds_to_the_face": {"C–W": {"for_each_molecule": 4.0, "mean_Å": 2.34}, "O–W": {"for_each_molecule": 4.5, "mean_Å": 2.16}}, "share_of_the_face_hidden_from_above": 0.91, "widest_opening_from_above_Å": 1.3, "widest_opening_with_one_missing_Å": 5.1, "energy_of_adding_the_first_eV": {"r²SCAN+rVV10": -3.42, "rev-vdW-DF2": -3.03, "optB88-vdW": -3.04, "spread": "0.39 eV (11%)"}, "loss_by_H₂O": {"equation": "C₅H₇O₂* + H₂O → Hacac + OH*", "doubts": ["Some of these results are doubtful; see the notes after them."], "top_eV": {"r²SCAN+rVV10": 0.13, "rev-vdW-DF2": 0.26, "optB88-vdW": 0.24, "spread": "0.13 eV (100%)"}, "note": "In r²SCAN+rVV10 its top is crossed far faster than this, and the rate is set by the escape of what leaves.", "reaction_energy_with_the_by_product_adsorbed_eV": {"r²SCAN+rVV10": 0.06, "rev-vdW-DF2": 0.15, "optB88-vdW": 0.13, "spread": "0.09 eV"}, "reaction_energy_with_the_by_product_in_the_gas_eV": {"r²SCAN+rVV10": 2.45, "rev-vdW-DF2": 2.14, "optB88-vdW": 2.11, "spread": "0.34 eV (14%)"}, "the_same_with_the_product_settled_to_a_lower_form_which_the_rates_do_not_use_eV": {"r²SCAN+rVV10": 1.88, "rev-vdW-DF2": 1.63, "optB88-vdW": 1.62, "spread": "0.26 eV (14%)"}, "vibrations": "calculated", "notes_on_the_results": {"doubts": ["The layer is crowded, in that its weakest molecule gains 0.5 eV less than a lone one in r²SCAN+rVV10. Any one molecule's loss can relieve that, so a fast loss may only thin the layer."]}}}, "SiOCH": {"form": "a layer of C₅H₇O₂ from Hacac, held by O–Si bonds, in place of some of the face's OH (Hacac + OH* → C₅H₇O₂* + H₂O)", "doubts": ["Some of these results are doubtful; see the notes after them."], "molecules_in_the_cell": 1, "molecules_per_nm2": 0.7, "height_Å": 2.1, "bonds_to_the_face": {"O–Si": {"for_each_molecule": 2.0, "mean_Å": 1.8}}, "share_of_the_face_hidden_from_above": 0.25, "widest_opening_from_above_Å": 8.6, "face's_protons_left_in_the_cell": {"O–H": 1}, "energy_of_adding_the_first_eV": {"r²SCAN+rVV10": 0.0, "rev-vdW-DF2": 0.04, "optB88-vdW": -0.14, "HSE06-D3(BJ)": -0.03, "ωB97M-V": -0.12, "spread": "0.18 eV"}, "notes_on_the_results": {"doubts": ["By r²SCAN+rVV10 this form wouldn't be taken up in 100 s at 100 Pa and then stay for a second, between 100 and 300 °C, so the layer may not form.", "The layer that we call full hides 25% of the face, not counting the face's own groups, and has an opening 8.6 Å wide. Molecules in another form might fill that."]}}}, "precursor_on_a_full_layer": {"W(110)": {"cell": "1.48 nm², with 140 atoms in the slab and its layer, 2×2 k-points and a cutoff of 540 eV", "whole_molecule": {"held_by": "no bond or hydrogen bond, going by distances", "shortest_distances_Å": {"its Hf to an inhibitor's H": 3.19}, "height_of_its_Hf_above_the_undisturbed_layer's_highest_heavy_atom_Å": 3.6, "bader_charge_of_the_bound_molecule_e": 0.02, "binding_energy_eV": {"r²SCAN+rVV10": -0.78, "rev-vdW-DF2": -0.64, "optB88-vdW": -0.93, "spread": "0.29 eV (37%)"}, "vibrations": "estimated", "desorption": {"log10_prefactor_per_second_at_250_C": 19.1, "log10_rate_constant_per_second": {"r²SCAN+rVV10": [11.1, 12.6, "at once"], "rev-vdW-DF2": [12.8, "at once", "at once"], "optB88-vdW": [9.3, 11.2, 12.5], "spread": [3.5, null, null]}}}, "fastest_reaction_by_r²SCAN+rVV10_at_250_C": {"equation": "Hf(NMe₂)₄ → C₈H₂₃HfN₄* + H*, by C–H scission", "doubts": ["Some of these results are doubtful; see the notes after them."], "sort": "scission of one of its C–H bonds", "lengths_at_its_top_Å": {"C–H, parting": 1.71}, "barrier_eV": {"r²SCAN+rVV10": 1.78, "rev-vdW-DF2": 1.83, "optB88-vdW": 1.87, "spread": "0.09 eV (5%)"}, "top_eV": {"r²SCAN+rVV10": 0.99, "rev-vdW-DF2": 1.19, "optB88-vdW": 0.94, "spread": "0.25 eV (25%)"}, "reaction_energy_eV": {"r²SCAN+rVV10": 0.07, "rev-vdW-DF2": 0.27, "optB88-vdW": 0.01, "spread": "0.26 eV"}, "vibrations": "estimated", "log10_prefactor_per_second_at_250_C": 10.7, "notes_on_the_results": {"doubts": ["By r²SCAN+rVV10 at 250 °C its H could return within a second, so its rate holds only if that H is carried off.", "Its saddle wasn't followed down to the reactants and the products.", "Its product has a HfC₈H₂₃N₄ with no bond to the face or the layer. Whether that would stay wasn't calculated."]}}, "log10_rate_of_the_fastest_reaction_per_site_per_second": {"r²SCAN+rVV10": [-15.1, -13.1, -11.7], "rev-vdW-DF2": [-17.5, -15.0, -13.3], "optB88-vdW": [-14.4, -12.5, -11.2], "spread": [3.1, 2.5, 2.1]}, "other_reactions": [{"equation": "Hf(NMe₂)₄ → Hf(NMe₂)₃* + NMe₂*", "doubts": ["Some of these results are doubtful; see the notes after them."], "r²SCAN+rVV10": {"top_eV": 1.17, "reaction_energy_eV": -0.08}, "notes_on_the_results": {"doubts": ["Its saddle wasn't followed down to the reactants and the products.", "The search moved inhibitors by up to 1.8 Å across the face, and the energies include that. No barrier to those moves was calculated, so the layer may block more than this shows."]}}]}, "SiOCH": "It wasn't calculated, since this layer isn't shown to stay at any of these temperatures, by any of the methods."}, "precursor_on_a_layer_with_one_molecule_missing": {"W(110)": {"cell": "1.48 nm², with 126 atoms in the slab and its layer, 2×2 k-points and a cutoff of 540 eV", "not_searched": ["No further reaction was searched, since in the learned potential the precursor reacts freely with the face itself."], "whole_molecule": {"held_by": "no bond or hydrogen bond, going by distances", "shortest_distances_Å": {"its H to the face's W": 2.52}, "height_of_its_Hf_above_the_undisturbed_layer's_highest_heavy_atom_Å": 2.5, "bader_charge_of_the_bound_molecule_e": 0.0, "binding_energy_eV": {"r²SCAN+rVV10": -0.92, "rev-vdW-DF2": -0.73, "optB88-vdW": -0.99, "spread": "0.26 eV (28%)"}, "vibrations": "estimated", "desorption": {"log10_prefactor_per_second_at_250_C": 19.1, "log10_rate_constant_per_second": {"r²SCAN+rVV10": [9.5, 11.3, 12.6], "rev-vdW-DF2": [11.8, "at once", "at once"], "optB88-vdW": [8.6, 10.6, 12.0], "spread": [3.2, null, null]}}}, "fastest_reaction_by_r²SCAN+rVV10_at_250_C": {"equation": "Hf(NMe₂)₄ → C₈H₂₃HfN₄* + H*, by C–H scission", "doubts": ["Some of these results are doubtful; see the notes after them."], "sort": "scission of one of its C–H bonds", "lengths_at_its_top_Å": {"C–H, parting": 1.57}, "barrier_eV": {"r²SCAN+rVV10": 0.4, "rev-vdW-DF2": 0.4, "optB88-vdW": 0.49, "spread": "0.09 eV (22%)"}, "top_eV": {"r²SCAN+rVV10": -0.51, "rev-vdW-DF2": -0.33, "optB88-vdW": -0.5, "spread": "0.18 eV (35%)"}, "reaction_energy_eV": {"r²SCAN+rVV10": -1.48, "rev-vdW-DF2": -1.13, "optB88-vdW": -1.3, "spread": "0.35 eV (24%)"}, "vibrations": "estimated", "log10_prefactor_per_second_at_250_C": 12.1, "notes_on_the_results": {"doubts": ["By r²SCAN+rVV10 at 250 °C its H could return within a second, so its rate holds only if that H is carried off."]}}, "log10_rate_of_the_fastest_reaction_per_site_per_second": {"r²SCAN+rVV10": [3.8, 2.7, 1.8], "rev-vdW-DF2": [1.9, 0.9, 0.3], "optB88-vdW": [3.7, 2.6, 1.7], "spread": [1.9, 1.8, 1.5]}}, "SiOCH": "It wasn't calculated, since this layer isn't shown to stay at any of these temperatures, by any of the methods."}, "comparison": {"about": "These are calculated steps on ideal slabs, and no forecast of whether or where a film grows, even where the methods agree. A rule that we built on such steps called 22 of 50 published cases of selective deposition rightly (44%), where always saying “no selectivity” gets 25. What follows comes from the same states as the rates above. The precursor's uptake is how often an empty site gains it for at least a second. Where the bound molecule stays that long, every collision is assumed to count, less any that a calculated saddle before that state turns back. Otherwise it's the collisions times the chance of its likeliest reaction that leaves its central atom there. It has a range where a product can fall back or carry that atom off, or where the whole molecule, if it ignored its neighbours, would fill most sites but leaves within a second, as the further step that uses that state up takes a second or no time. Where r²SCAN+rVV10 has a by-product leave within that second, its calculated exit is the further step, and gives no range. By our own criterion the inhibitor stays where a lone molecule takes the layer's form within 100 s at 100 Pa, and then can't return to the gas within a second. A form that loses an H to a metal, or an acidic one to a bare metallic nitride's N or a metal's adsorbed O (whose hop to the metal is assumed), stays instead unless it's over 0.2 eV uphill in free energy, with that H adsorbed or gone as H₂ at 0.1 Pa, and always where we lack the H's energy. The layer is then taken to be complete, unless heat removes one of its molecules, or takes one over the top of a scission on a metal (other than a β hydrogen's), within a second, which may only thin it, and the precursor then has no rate. Nor has it where a form that wouldn't last crosses such a top, or loses one of two fragments other than H, sooner than it returns to the gas. Otherwise, where no form stays the surface is taken to be clean, though a few molecules may still break there, and where only another form does, whose layer wasn't calculated, the precursor has no rate. A layer is full by our own cut-off on what a further molecule gains, and a missing molecule's site is as it was before the inhibitor came. Further bonds, cross-links and reactions of a molecule's leftover ligands are left out, and only a few sorts of loss were searched. A form that has given off a by-product is assumed not to return, though on a hydroxylated oxide it might, by taking a neighbouring OH's proton.", "the_inhibitor's_fate": {"W(110)": {"note": "These leave out its decomposition, which has no calculated rate.", "r²SCAN+rVV10": ["stays unless it decomposes", "stays unless it decomposes", "stays unless it decomposes"], "rev-vdW-DF2": ["stays unless it decomposes", "stays unless it decomposes", "stays unless it decomposes"], "optB88-vdW": ["stays unless it decomposes", "stays unless it decomposes", "stays unless it decomposes"]}, "SiOCH": {"r²SCAN+rVV10": ["reacts too slowly to stay", "reacts too slowly to stay", "reacts too slowly to stay"], "rev-vdW-DF2": ["reacts too slowly to stay", "reacts too slowly to stay", "reacts too slowly to stay"], "optB88-vdW": ["reacts too slowly to stay", "reacts too slowly to stay", "reacts too slowly to stay"], "HSE06-D3(BJ)": ["reacts too slowly to stay", "reacts too slowly to stay", "reacts too slowly to stay"], "ωB97M-V": ["reacts too slowly to stay", "reacts too slowly to stay", "reacts too slowly to stay"]}}, "log10_of_the_precursor's_uptake_on_W(110)_over_that_on_SiOCH": {"without the inhibitor": {"r²SCAN+rVV10": [0.0, 0.0, 0.0], "rev-vdW-DF2": [0.0, 0.0, 0.0], "optB88-vdW": [0.0, 0.0, 0.0], "spread": [0.0, 0.0, 0.0]}}, "at_250_C": {"the inhibitor": "By r²SCAN+rVV10, on W(110) the inhibitor stays unless it decomposes, and on SiOCH it reacts too slowly to stay. On W(110) the layer's form comes from scission of its O–H bond, but a lone molecule mostly reacts by scission of one of its C–H bonds, from which no way to that form was calculated. On W(110) no rate is given for the layer's loss by heat. On SiOCH the inhibitor would react in about 10^4.7 s, so a longer dose or a slightly lower barrier would leave some of it. On SiOCH the inhibitor's own barrier is rough, as its top is no saddle.", "without the inhibitor": "By r²SCAN+rVV10, on W(110) the precursor binds by 4.0 eV and stays, and is assumed to be taken up at every collision, which is an upper limit, as any barrier on its way in is left out. On SiOCH the precursor is taken up by reacting (O–H* + Hf(NMe₂)₄ → O–Hf(NMe₂)₃* + HNMe₂), at about 10^4 s⁻¹. On SiOCH DFT didn't search for a barrier on the way to that path's start, so the rate may be too high. Its calculated uptake is within tenfold on the two by all 3 methods. It's over 1 s⁻¹ on both by all 3 methods."}}, "run_times": {"about": "Measured hours of all the calculations that this pair draws on, most of which other records share. A card is a GPU.", "programs": ["dft", "dft", "PET-MAD-S 1.6.0", "simple-dftd3 1.7"], "r²SCAN+rVV10": {"core_hours": 1010.86}, "rev-vdW-DF2": {"core_hours": 119.33}, "optB88-vdW": {"core_hours": 122.84}, "HSE06-D3(BJ)": {"core_hours": 3.75, "card_hours": 0.07}, "ωB97M-V": {"core_hours": 13.31, "card_hours": 0.17}, "searches, and other runs": {"core_hours": 426.45, "card_hours": 0.22}}}